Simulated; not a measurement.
{"formula": "EuAl2Ge", "space_group": "Pnma", "property": "magnetic moments under pressure", "method": {"name": "r²SCAN, from cells of slightly less and more volume with the shape and atoms relaxed, at 0 K", "program": "dft", "known_error": "In our tests of r²SCAN on three strongly magnetic metals, the net moment's fall with pressure was within 12% of the measured one in two of them, but three times too small in YFe₂, and in 29 crystals whose d ln m/d ln V was 1 or more, another meta-GGA found no magnetic order in half, and typically differed by a factor of two in the rest."}, "notes": ["The remaining notes are on the crystal's structure and ground state.", "r²SCAN puts Eu's filled 4f levels too high, which narrows the gap of a compound of divalent Eu or closes it, and its volume can be 5% too small.", "r²SCAN can choose the wrong magnetic order in a metal."], "caution": "The crystal's structure or ground state is in some doubt; see the notes after the results.", "values": {"log_moment_slope_with_log_volume": 0.02, "hydrostatic_bulk_modulus_GPa": 59.6}, "structure": {"cell": {"a": 7.215, "b": 4.284, "c": 11.174}, "sites": [["Eu", "4c", 0.1458, 0.25, 0.1401], ["Al", "4c", 0.0273, 0.25, 0.6569], ["Al", "4c", 0.1496, 0.25, 0.4373], ["Ge", "4c", 0.1728, 0.25, 0.8593]], "relaxed_in": "r²SCAN", "starting_structure": "a calculated one from the Materials Project"}, "ground_state": {"method": "r²SCAN", "program": "dft", "energy_above_hull_meV_per_atom": 0, "magnetic_order": "antiferromagnetic", "kind_of_order_is_decided_in_this_method": false}, "notes_on_the_results": {"notes": ["With 2% less and more volume (steps of 0.02 in ln V), and the shape and atoms relaxed, in the same magnetic order, the pressure changes by +1.24 and −1.14 GPa, which is a bulk modulus of 59.6 GPa. Each 1% of volume changes a by 0.35%, b by 0.36% and c by 0.28%.", "The integral of the spin density's size, which is 1.81 μB per atom, changes by −0.05% when squeezed and by +0.05% when stretched, so d ln m/d ln V is 0.02.", "The remaining notes are on the crystal's structure and ground state.", "The magnetic order is undecided, since the lowest states are too close to rank with confidence."]}, "run_times": {"this_property": ["r²SCAN relaxation in a fixed cell, 7 runs (32 atoms, 144 k-points, spin-polarised): from 70 s (3 steps) to 3.0 min (4 steps) on 16 vCPUs (AMD EPYC), summing to 16 min."]}}